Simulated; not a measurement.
{"material": "P-6m2 WN(0001) on P2₁3 PdGa(100)", "family": "joints between two conductors", "design": {"substrate": "PdGa", "film": "WN", "fit": 1}, "method": "One abrupt interface between two stoichiometric slabs in vacuum, at 0 K, with the film strained to the substrate. Indices are on the axes of each space group's standard setting. Each crystal was relaxed beforehand in r²SCAN+rVV10 in VASP. The learned potential PET-MAD ranked its faces and endings, and with D3 chose the arrangement, and but for magnetic metals and some other magnets set the film's thinning and inner displacements and each slab's far face, which DFT holds as they are. r²SCAN+rVV10 in our DFT code (PAW, 480 eV, dipole correction) relaxed up to 6 Å on each side of the interface, and the same atoms of each slab alone, for up to three pairs of endings. The values are those of the pair with the highest work of separation less the cost of its two cuts, which is the potential's less what the bare slabs gain in DFT.", "check_against_measurements": {"summary": "The works were compared with published values for 30 pairs. The 6 pairs of solid elements, whose values rest on estimated surface energies, were 0.27 J/m² off (root mean square), but the 24 of a metal on a carbide, nitride or boride, mostly measured as liquid drops and then raised by 28% (the median by which the solid metals' calculated surface energies exceed their liquids' measured surface tensions), were 1.3 J/m² too high on average, and their differences hardly beat predicting none (1.15 against 1.26 J/m²). The work functions of 41 faces, nearly all of elements, were 0.31 eV off, and 0.11 eV too low on average. Works between other compounds, and the distance, are unchecked. About a fifth of the library was added after this comparison: most of its magnets, ordered alloys and semimetals, every crystal of over 24 atoms, and those with Pr, Nd or a noble gas.", "properties": {"work of separation": {"bar": "missed, with an error in a change of 1.18 J/m², against a bar of 0.45 and 1.44 for predicting no change", "least_change_taken_as_resolved": "1.45 J/m²"}, "contact potential": {"bar": "missed, with an error in a change of 0.41 eV, against a bar of 0.30 and 0.82 for predicting no change", "least_change_taken_as_resolved": "0.45 eV"}}}, "warnings": ["Nothing tests how far the two crystals would react in time, or whether this interface could be grown. Other faces, endings or oxygen contents can give very different values."], "caution": "Some of these results are doubtful; see the notes after them.", "substrate": {"formula": "PdGa", "space_group": "P2_13", "lattice_lengths_A": [4.889, 4.889, 4.889], "face": "(100)", "cells_in_the_ending": 1, "outer_planes_before_relaxing": "PdGa, PdGa at 1.0 Å, PdGa at 2.5 Å", "on_the_relaxed_bare_face": "each element's outermost atom lies at a depth of 0.0 Å for Ga and 0.0 Å for Pd", "bare_work_function_eV": 4.55}, "film": {"formula": "WN", "space_group": "P-6m2", "lattice_lengths_A": [2.845, 2.845, 2.888], "face": "(0001)", "cells_in_the_ending": 1, "outer_planes_before_relaxing": "W, N at 1.4 Å, W at 2.9 Å", "on_the_relaxed_bare_face": "each element's outermost atom lies at a depth of 0.0 Å for W and 1.4 Å for N", "note": "The lattice lengths are the unstrained crystal's, and the bare levels the strained film's.", "bare_work_function_eV": 5.28}, "fit": "10 cells of WN(0001) on 3 of PdGa(100), with [10-10] along [010], in 71.7 Å² and 140 atoms; the film is strained by +3.1% and −0.8% in the plane and −0.7% along its normal", "values": {"work_of_separation_J_per_m2": 3.89, "shortest_distance_across_A": 2.53, "contact_potential_eV": 0.73}, "standard_errors": {}, "definitions": {"work_of_separation_J_per_m2": "The energy to part the interface into two relaxed slabs, with the film still strained.", "shortest_distance_across_A": "The shortest distance between an atom of the substrate and one of the film.", "contact_potential_eV": "The film's work function less the substrate's, on the bare faces that join."}, "search": ["the learned potential PET-MAD, with D3's dispersion, relaxed 32 placings of 2 pairs of endings, and has a work of separation of 3.68 J/m² for this one", "PdGa ends, before relaxing and in one cell of its face, in PdGa, PdGa at 1.0 Å, PdGa at 2.5 Å", "WN ends, before relaxing and in one cell of its face, in W, N at 1.4 Å, W at 2.9 Å"], "other_endings": [], "bonding": "shortest distance across 2.53 Å (W–Pd, the film's atom first); contacts within 1.17 times their covalent radii and 0.7 Å of both atoms' shortest: W–Pd 19.5 per nm² at 2.53–3.21 Å, W–Ga 19.5 per nm² at 2.55–3.16 Å", "structure": {"cell_A": [[4.889, 0.0, 0.0], [0.0, 14.668, 0.0], [0.0, 0.0, 35.84]], "symbols": "Pd Ga Ga Pd Pd Ga Ga Pd Pd Ga Ga Pd Pd Ga Ga Pd Pd Ga Ga Pd Pd Ga Ga Pd Pd Ga Ga Pd Pd Ga Ga Pd Pd Ga Ga Pd Pd Ga Ga Pd Pd Ga Ga Pd Pd Ga Ga Pd Pd Ga Ga Pd Pd Ga Ga Pd Pd Ga Ga Pd N W N W N W N W N W N W N W N W N W N W N W N W N W N W N W N W N W N W N W N W N W N W N W N W N W N W N W N W N W N W N W N W N W N W N W N W N W N W N W N W", "substrate_atoms": 60, "positions_from_the_learned_potential_A": [[0.78, 4.26, 6.84], [1.67, 1.85, 6.79], [3.24, 4.17, 7.48], [4.15, 1.75, 7.69], [1.73, 0.76, 9.18], [0.75, 3.23, 9.17], [4.11, 0.78, 10.05], [3.15, 3.18, 10.12], [0.7, 4.19, 11.53], [1.68, 1.68, 11.6], [3.18, 4.15, 12.45], [4.17, 1.74, 12.52], [1.69, 0.73, 14.02], [0.78, 3.17, 14.07], [4.1, 0.72, 14.84], [3.17, 3.21, 14.86], [0.71, 4.15, 16.45], [0.49, 1.78, 17.14], [3.07, 4.03, 17.19], [2.89, 1.42, 16.97], [0.78, 9.15, 6.84], [1.67, 6.74, 6.79], [3.24, 9.06, 7.48], [4.15, 6.64, 7.69], [1.73, 5.65, 9.18], [0.75, 8.12, 9.17], [4.11, 5.67, 10.05], [3.15, 8.07, 10.12], [0.7, 9.08, 11.53], [1.68, 6.57, 11.6], [3.18, 9.04, 12.47], [4.17, 6.65, 12.5], [1.7, 5.63, 13.98], [0.76, 8.09, 14.03], [4.14, 5.59, 14.79], [3.17, 8.02, 14.92], [0.7, 8.99, 16.5], [1.68, 6.62, 16.53], [3.19, 8.97, 17.27], [4.14, 6.4, 17.2], [0.78, 14.04, 6.84], [1.67, 11.63, 6.79], [3.24, 13.95, 7.48], [4.15, 11.53, 7.69], [1.73, 10.54, 9.18], [0.75, 13.01, 9.17], [4.11, 10.56, 10.05], [3.15, 12.96, 10.12], [0.7, 13.97, 11.53], [1.68, 11.46, 11.6], [3.17, 13.93, 12.47], [4.18, 11.52, 12.52], [1.71, 10.49, 13.99], [0.73, 13.0, 14.07], [4.15, 10.47, 14.85], [3.13, 12.91, 14.88], [0.5, 13.99, 16.55], [1.71, 11.32, 16.5], [2.86, 13.64, 17.25], [4.2, 11.52, 17.17], [0.05, 0.2, 29.05], [1.71, 0.2, 27.94], [0.1, 0.19, 26.39], [1.75, 0.19, 25.04], [0.11, 0.19, 23.63], [1.75, 0.18, 22.18], [0.09, 0.2, 20.83], [1.7, 0.21, 19.31], [0.05, 3.13, 29.05], [1.71, 3.13, 27.94], [0.1, 3.13, 26.39], [1.75, 3.13, 25.04], [0.11, 3.14, 23.63], [1.75, 3.15, 22.18], [0.1, 3.12, 20.82], [1.72, 3.06, 19.3], [2.49, 1.66, 29.05], [4.15, 1.66, 27.94], [2.55, 1.66, 26.39], [4.2, 1.66, 25.04], [2.55, 1.66, 23.64], [4.17, 1.67, 22.22], [2.51, 1.66, 20.84], [4.18, 1.66, 19.45], [0.05, 6.06, 29.05], [1.71, 6.06, 27.94], [0.1, 6.06, 26.39], [1.75, 6.06, 25.04], [0.11, 6.06, 23.63], [1.76, 6.05, 22.16], [0.13, 6.08, 20.82], [1.72, 5.99, 19.2], [2.49, 4.6, 29.05], [4.15, 4.6, 27.94], [2.55, 4.6, 26.39], [4.2, 4.6, 25.04], [2.56, 4.6, 23.62], [4.19, 4.61, 22.18], [2.56, 4.6, 20.76], [4.26, 4.6, 19.39], [0.05, 9.0, 29.05], [1.71, 9.0, 27.94], [0.1, 9.0, 26.39], [1.75, 9.0, 25.04], [0.11, 9.0, 23.65], [1.77, 9.0, 22.23], [0.11, 9.0, 20.92], [1.71, 8.97, 19.42], [2.49, 7.53, 29.05], [4.15, 7.53, 27.94], [2.55, 7.53, 26.39], [4.2, 7.53, 25.04], [2.55, 7.52, 23.64], [4.19, 7.52, 22.22], [2.55, 7.53, 20.83], [4.2, 7.61, 19.47], [0.05, 11.93, 29.05], [1.71, 11.93, 27.94], [0.1, 11.93, 26.39], [1.75, 11.93, 25.04], [0.11, 11.94, 23.63], [1.76, 11.95, 22.16], [0.12, 11.92, 20.81], [1.72, 11.92, 19.22], [2.49, 10.46, 29.05], [4.15, 10.46, 27.94], [2.55, 10.46, 26.39], [4.2, 10.46, 25.04], [2.55, 10.47, 23.64], [4.18, 10.49, 22.22], [2.54, 10.47, 20.81], [4.21, 10.37, 19.45], [2.49, 13.4, 29.05], [4.15, 13.4, 27.94], [2.55, 13.4, 26.39], [4.2, 13.4, 25.04], [2.56, 13.4, 23.63], [4.18, 13.4, 22.19], [2.55, 13.39, 20.77], [4.27, 13.39, 19.4]], "relaxed_positions_A": [[0.78, 4.26, 6.84], [1.67, 1.85, 6.79], [3.24, 4.17, 7.48], [4.15, 1.75, 7.69], [1.73, 0.76, 9.18], [0.75, 3.23, 9.17], [4.11, 0.78, 10.05], [3.15, 3.18, 10.12], [0.7, 4.19, 11.53], [1.68, 1.68, 11.6], [3.19, 4.15, 12.45], [4.19, 1.75, 12.53], [1.72, 0.7, 14.02], [0.81, 3.17, 14.06], [4.12, 0.71, 14.83], [3.18, 3.17, 14.87], [0.71, 4.19, 16.45], [0.46, 1.83, 17.15], [3.08, 4.02, 17.2], [2.85, 1.4, 17.0], [0.78, 9.15, 6.84], [1.67, 6.74, 6.79], [3.24, 9.06, 7.48], [4.15, 6.64, 7.69], [1.73, 5.65, 9.18], [0.75, 8.12, 9.17], [4.11, 5.67, 10.05], [3.15, 8.07, 10.12], [0.7, 9.08, 11.53], [1.68, 6.57, 11.6], [3.19, 9.03, 12.48], [4.2, 6.66, 12.51], [1.74, 5.62, 13.98], [0.78, 8.09, 14.05], [4.17, 5.58, 14.78], [3.18, 8.0, 14.96], [0.68, 9.01, 16.56], [1.69, 6.63, 16.55], [3.18, 8.97, 17.28], [4.16, 6.41, 17.22], [0.78, 14.04, 6.84], [1.67, 11.63, 6.79], [3.24, 13.95, 7.48], [4.15, 11.53, 7.69], [1.73, 10.54, 9.18], [0.75, 13.01, 9.17], [4.11, 10.56, 10.05], [3.15, 12.96, 10.12], [0.7, 13.97, 11.53], [1.68, 11.46, 11.6], [3.17, 13.93, 12.47], [4.2, 11.54, 12.53], [1.75, 10.48, 14.0], [0.74, 12.99, 14.11], [4.17, 10.47, 14.85], [3.14, 12.9, 14.89], [0.45, 14.04, 16.63], [1.72, 11.32, 16.5], [2.81, 13.63, 17.26], [4.22, 11.54, 17.19], [0.02, 0.2, 29.06], [1.68, 0.2, 27.95], [0.08, 0.19, 26.4], [1.73, 0.19, 25.05], [0.07, 0.19, 23.62], [1.73, 0.15, 22.17], [0.05, 0.2, 20.8], [1.67, 0.2, 19.33], [0.02, 3.13, 29.06], [1.68, 3.13, 27.95], [0.08, 3.13, 26.4], [1.73, 3.13, 25.05], [0.07, 3.14, 23.62], [1.73, 3.18, 22.16], [0.06, 3.12, 20.78], [1.69, 3.09, 19.3], [2.47, 1.66, 29.06], [4.13, 1.66, 27.95], [2.52, 1.66, 26.4], [4.17, 1.66, 25.05], [2.51, 1.66, 23.65], [4.13, 1.67, 22.21], [2.46, 1.66, 20.84], [4.14, 1.65, 19.44], [0.02, 6.06, 29.06], [1.68, 6.06, 27.95], [0.08, 6.06, 26.4], [1.73, 6.06, 25.05], [0.07, 6.05, 23.63], [1.74, 6.03, 22.17], [0.09, 6.08, 20.8], [1.69, 6.03, 19.2], [2.47, 4.6, 29.06], [4.13, 4.6, 27.95], [2.52, 4.6, 26.4], [4.17, 4.6, 25.05], [2.52, 4.59, 23.64], [4.12, 4.59, 22.18], [2.48, 4.62, 20.72], [4.22, 4.61, 19.4], [0.02, 9.0, 29.06], [1.68, 9.0, 27.95], [0.08, 9.0, 26.4], [1.73, 9.0, 25.05], [0.07, 8.99, 23.65], [1.74, 9.0, 22.21], [0.06, 9.0, 20.9], [1.69, 8.98, 19.4], [2.47, 7.53, 29.06], [4.13, 7.53, 27.95], [2.52, 7.53, 26.4], [4.17, 7.53, 25.05], [2.52, 7.53, 23.63], [4.13, 7.51, 22.21], [2.48, 7.49, 20.79], [4.16, 7.6, 19.47], [0.02, 11.93, 29.06], [1.68, 11.93, 27.95], [0.08, 11.93, 26.4], [1.73, 11.93, 25.05], [0.07, 11.94, 23.63], [1.72, 11.94, 22.16], [0.08, 11.91, 20.79], [1.69, 11.91, 19.21], [2.47, 10.46, 29.06], [4.13, 10.46, 27.95], [2.52, 10.46, 26.4], [4.17, 10.46, 25.05], [2.51, 10.46, 23.63], [4.13, 10.49, 22.21], [2.48, 10.49, 20.77], [4.16, 10.38, 19.44], [2.47, 13.4, 29.06], [4.13, 13.4, 27.95], [2.52, 13.4, 26.4], [4.17, 13.4, 25.05], [2.52, 13.4, 23.64], [4.12, 13.39, 22.18], [2.47, 13.36, 20.73], [4.22, 13.39, 19.41]], "largest_force_eV_per_A": 0.044}, "notes_on_the_results": {"warnings": ["The joined cell has rearranged, moving an atom of Pd in PdGa by 1.5 Å, and another search could end elsewhere."]}, "run_times": ["structure search with the learned potential PET-MAD and D3 (140 atoms): 289 s on 16 vCPUs (AMD EPYC).", "r²SCAN+rVV10 relaxation of a slab in our DFT code, 3 runs (60 to 140 atoms): 66 to 970 s each on 16 vCPUs (AMD EPYC, Intel Xeon).", "r²SCAN+rVV10 single point of a slab in our DFT code, 3 runs (60 to 140 atoms): 26 to 309 s each on 16 vCPUs (AMD EPYC, Intel Xeon)."]}